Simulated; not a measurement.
{"title": "Diffusion of La through RuAl, by Ru vacancies", "series": ["Guests in RuAl, on the Ru site", "La in intermetallic compounds, on a host atom's site"], "method": "Plane-wave PAW DFT in our DFT code, in a neutral periodic cell of the ideal crystal, of fixed size, at 0 K, with no zero-point energy or spin–orbit coupling. The learned potential PET-MAD-S 1.6 proposed starting structures, and gives none of the values. r²SCAN relaxed them with quicker settings: a 2×2×2 k-mesh, a smearing of 0.2 eV, coarser grids, larger cores for a host's late metals, and plane waves that fade out around 390 eV. r²SCAN's energies are single points at those structures, on a 5×5×5 mesh (interpolated from a coarser one) with that cutoff at 450 eV and a search for lower electronic and magnetic states, and are extrapolated from a smearing of 0.1 eV to none. PBEsol, RPBE and optB86b-vdW gave single points on the coarse mesh, with spin only where r²SCAN has moments and with those structures stretched to each one's own lattice, and take r²SCAN's correction for the mesh.", "search": "The potential found 12 forms and tried 56 paths between them. r²SCAN then made 12 relaxations, screened the saddles that could matter by single points, and made 4 climbing-image elastic bands, from bent starts. No saddle's vibrations were calculated. The search allows one vacancy, within 5.4 Å of the guest, and at most one host atom on a wrong site, so it leaves out clusters of vacancies. This is diffusion through the perfect lattice, while in a real film grain boundaries are often much faster.", "definitions": "The migration barrier is the highest saddle of the lowest path found on which the guest can travel without end, over the defect's lowest form. The pair has to travel as a whole, so the vacancy must also get round the guest, or leave it and come back. A binding energy is positive where the two attract. The activation energies are the highest saddle over the lone guest on its site, with and without the cost of making the vacancy, and hold at low temperature while few guests are paired. But where a vacancy costs less than the binding energy, most guests on these sites are paired in equilibrium, so the one with equilibrium vacancies counts from the pair, and equals the migration barrier. Clusters aren't allowed for. A guest that prefers another sort of site has to pay that difference too. A removed host atom goes to a reservoir at either of two limits. Each is where the host meets that pure element (hexagonal close-packed Ru; face-centred cubic Al) or, if that comes first, where the other element's vacancies cost nothing. Each method has its own limits, which are named as in r²SCAN. These are outer bounds, which ignore antisites, the host's other compounds and any that the guest would form. A relaxation volume is by how much the defect would swell a free crystal, and directions are on the conventional cell's three axes.", "known_errors": "Against measurements, the main method's activation energies with equilibrium vacancies, taken at a pure element's chemical potential or midway between the two and not at these records' narrower limits, were 51% off on average (2.25 eV, and at worst 101% too high, for Mo in MoSi₂) for 10 cases in TiC, ZrC, NbC, NiAl, MoSi₂, TiSi₂, CoSi₂ and TiN, and 9 were too high. That misses our mark for the values. The other functionals erred alike. The cell's size and the search's limits explain a part. The rest, which wasn't tested, is probably that real samples are off stoichiometry, and diffuse by clusters of defects or along boundaries. So diffusion in a real film may be many decades faster. The barrier wasn't checked apart from the other terms. In tests, a final mesh 1.6 times as dense moved 9 barriers by 0.01 eV on average (0.4% of their size, and 0.03 eV at most), and 21 vacancies' formation energies by 0.03 eV on average (1.4% of their size, and 0.13 eV at most). Cells of twice the size moved 14 barriers by 0.09 eV on average (3.0% of their size, and 0.39 eV at most), and 12 vacancies' formation energies by 0.07 eV on average (2.3% of their size, and 0.29 eV at most). VASP in our DFT code's place moved 7 barriers by 0.01 eV on average (0.3% of their size, and 0.02 eV at most), and 4 vacancies' formation energies by 0.01 eV on average (0.3% of their size, and 0.02 eV at most). The search can miss a lower path or form. Of 53 routes that a test searched again, twice as hard and with other potentials, 4 ended with a saddle or a resting form over 0.1 eV lower, and 2 with one that much higher, by up to 23% of the barrier. Binding energies are less sure in proportion. The denser mesh moved 7 of them by 0.03 eV on average (9% of their size, and 0.06 eV at most), and the larger cells moved 10 by 0.04 eV (10%, and 0.14 eV at most).", "doubts": ["Some of these results are doubtful; see the notes after them."], "host": {"name": "RuAl", "structure": "CsCl type", "space_group": "Pm-3m (221)", "r²SCAN lattice constants, Å": [2.983, 2.983, 2.983], "r²SCAN bulk modulus, GPa": 220, "supercell": "108 sites, at least 12.66 Å from their images", "formation energy, eV per atom": {"r²SCAN": -0.71, "PBEsol": -0.63, "RPBE": -0.63, "optB86b-vdW": -0.63}, "r²SCAN mean Bader charges, e": {"Ru": -2.12, "Al": 2.12}, "r²SCAN chemical potentials, in eV from the pure elements'": {"Ru-rich": {"Ru": 0.0, "Al": -1.42}, "Al-rich": {"Ru": -1.42, "Al": 0.0}}}, "values": {"migration barrier, eV": {"r²SCAN": 2.86, "PBEsol": 2.97, "RPBE": 2.52, "optB86b-vdW": 2.69}, "vacancy's formation energy, eV": {"against pure Ru": {"r²SCAN": 1.78, "PBEsol": 1.76, "RPBE": 1.62, "optB86b-vdW": 1.69}, "Ru-rich": {"r²SCAN": 1.78, "PBEsol": 1.76, "RPBE": 1.62, "optB86b-vdW": 1.69}, "Al-rich": {"r²SCAN": 0.35, "PBEsol": 0.51, "RPBE": 0.35, "optB86b-vdW": 0.44}}, "activation energy with equilibrium vacancies, eV": {"Ru-rich": {"r²SCAN": 3.69, "PBEsol": 3.74, "RPBE": 3.37, "optB86b-vdW": 3.55}, "Al-rich": {"r²SCAN": 2.86, "PBEsol": 2.97, "RPBE": 2.52, "optB86b-vdW": 2.69}}, "binding energy of the lowest pair, eV": {"r²SCAN": 0.95, "PBEsol": 0.99, "RPBE": 0.77, "optB86b-vdW": 0.83}, "activation energy at a fixed concentration of vacancies, eV": {"r²SCAN": 1.91, "PBEsol": 1.98, "RPBE": 1.75, "optB86b-vdW": 1.86}, "r²SCAN binding energy of a pair 5.17 Å apart, partly with the quicker settings, eV": 0.19, "the path's highest hop that moves the guest": {"in which": "the guest moves 2.65 Å", "its top over the lowest pair, eV": {"r²SCAN": 1.77, "PBEsol": 1.83, "RPBE": 1.47, "optB86b-vdW": 1.64}}, "directions": "That barrier is for travel in all three dimensions.", "agreement": "r²SCAN, PBEsol, RPBE and optB86b-vdW put the migration barrier from 2.52 to 2.97 eV, a spread of 16% of r²SCAN's value."}, "rates": {"about": "Each is log₁₀ of a rate in s⁻¹, as ν exp(−E/kT) with that functional's energy. ν is 3.5 THz, the frequency in a sine-shaped well of the limiting hop's r²SCAN height, length and mass. That leaves out the entropy and the number of equivalent hops, which can add two or more decades, and an error of 0.1 eV is 0.75 decades at 400 °C.", "one pair's passages over the highest saddle": {"100 °C": {"r²SCAN": -26.1, "PBEsol": -27.6, "RPBE": -21.5, "optB86b-vdW": -23.8}, "400 °C": {"r²SCAN": -8.9, "PBEsol": -9.7, "RPBE": -6.4, "optB86b-vdW": -7.6}, "800 °C": {"r²SCAN": -0.9, "PBEsol": -1.4, "RPBE": 0.7, "optB86b-vdW": -0.1}}}, "the lowest form, in r²SCAN": {"form": "The guest is on a site of Al, 0.57 Å from its centre. Empty or shared site: Ru (2.0 Å from the guest). An atom of Al (3.2 Å from the guest) stands on a site of Ru.", "guest's nearest atoms' distances, Å": {"Ru": [2.51, 2.51, 2.51, 2.82, 2.82, 2.83], "Al": [2.92, 2.92, 2.93, 3.15]}, "guest's Bader charge, e": 0.8, "guest's Bader volume, Å³": 18.1, "guest's moment, μB": 0.0, "relaxation volume, Å³": 12.8, "atoms around the guest (x y z from it, Å)": "Ru 1.19 -1.19 1.86; Ru -1.86 -1.19 -1.20; Ru 1.19 1.86 -1.20; Ru 1.14 1.83 1.82; Ru -1.83 -1.14 1.82; Ru -1.83 1.83 -1.15; Al -0.41 -2.87 0.40; Al 2.87 0.41 0.40; Al -0.41 0.41 -2.87; Al -1.82 1.82 1.82; Al -0.27 0.27 3.39; Al -0.27 3.40 0.26; Al -3.40 0.27 0.26"}, "the highest saddle, in r²SCAN": {"on a hop in which": "an atom of Ru moves 2.95 Å", "that atom's nearest atoms' distances, Å": {"Al": [2.38, 2.39, 2.4, 2.4]}, "guest's nearest atoms' distances, Å": {"Al": [2.83, 2.84, 2.84, 2.84, 2.91, 2.91, 2.92, 2.92], "Ru": [2.84, 2.9, 2.92, 2.92, 3.04, 3.2]}, "guest's Bader charge, e": 0.79, "guest's Bader volume, Å³": 18.8, "guest's moment, μB": 0.0, "relaxation volume, Å³": 21.1, "atoms around the guest (x y z from it, Å)": "Al 1.70 -1.82 1.35; Al 1.70 1.82 1.35; Ru -2.84 0.00 -0.09; Al -1.67 1.72 1.52; Al -1.67 -1.72 1.52; Ru 2.90 0.00 -0.07; Al -1.63 1.62 -1.78; Al -1.63 -1.63 -1.78; Al 1.66 1.64 -1.75; Al 1.66 -1.64 -1.75; Ru 0.00 2.92 -0.14; Ru 0.00 -2.92 -0.14; Ru 0.03 0.00 -3.04; Ru 1.40 0.00 2.88"}, "path": {"about": "Energies here are r²SCAN's with the quicker settings, over form A, which is the lowest with the final ones. These hops can be repeated without end, and each round advances the guest by 1.72 Å along [1 1 -1] on average.", "forms": {"A": {"energy, eV": 0.0, "form": "The guest is on a site of Al, 0.57 Å from its centre. Empty or shared site: Ru (2.0 Å from the guest). An atom of Al (3.2 Å from the guest) stands on a site of Ru."}, "B": {"energy, eV": 0.26, "form": "The guest is on a site of Al, 0.58 Å from its centre. Empty or shared site: Ru (2.0 Å from the guest). An atom of Al (3.0 Å from the guest) stands on a site of Ru."}, "C": {"energy, eV": 1.03, "form": "The guest is on a site of Ru, 0.02 Å from its centre. Empty site: Ru (4.2 Å from the guest)."}, "D": {"energy, eV": 0.67, "form": "The guest is on a site of Ru, 0.17 Å from its centre. Empty site: Ru (2.8 Å from the guest)."}}, "hops": [{"from": "B", "to": "C", "in which": "an atom of Al moves 2.52 Å and the guest moves 2.03 Å", "top, eV": 1.68}, {"from": "C", "to": "D", "in which": "an atom of Ru moves 2.95 Å", "top, eV": 2.85}, {"from": "D", "to": "D", "in which": "the guest moves 2.65 Å", "top, eV": 1.82}, {"from": "D", "to": "C", "in which": "an atom of Ru moves 2.95 Å", "top, eV": 2.85}, {"from": "C", "to": "B", "in which": "an atom of Al moves 2.52 Å and the guest moves 2.03 Å", "top, eV": 1.68}]}, "notes_on_the_results": {"doubts": ["A host atom's hop limits the path, and atoms can take wrong sites well under its top. Cycles with two host atoms on wrong sites weren't tried, so the barrier is an upper bound.", "The host's atoms are arranged otherwise in the lowest pair than round the lone vacancy. The other methods take r²SCAN's choice for each, which may itself make their binding energies differ."]}, "run_times": ["r²SCAN relaxation of the perfect supercell, in our DFT code (108 atoms): 33 s on 16 vCPUs (AMD EPYC).", "r²SCAN single points at the full cutoff, on the fine mesh with a search for lower electronic states, and on the coarse mesh, in our DFT code, 6 runs (107 to 108 atoms): 848 to 3,139 s each on 16 vCPUs (AMD EPYC, Intel Xeon).", "single points in PBEsol, RPBE, optB86b-vdW, in our DFT code, 4 runs (107 to 108 atoms): 70 to 306 s each on 8 vCPUs (AMD EPYC).", "relaxations of a reference crystal or molecule in each functional, in our DFT code, 8 runs (1 to 4 atoms): 5 to 47 s each on 8 vCPUs (AMD EPYC).", "a search for forms and paths with the learned potential PET-MAD-S 1.6, which only proposes structures (107 atoms): 1,201 s on 8 vCPUs (AMD EPYC).", "a stretch of the search for the lowest path, which is many r²SCAN relaxations and elastic bands, in our DFT code (107 atoms): 1,591 s on 16 vCPUs (AMD EPYC).", "a search for single sites' forms with the learned potential PET-MAD-S 1.6, which only proposes structures, 2 runs (107 to 108 atoms): 56 to 161 s each on 4 vCPUs (AMD EPYC, Intel Xeon).", "r²SCAN relaxations of one site, in our DFT code, 2 runs (107 to 108 atoms): 47 to 70 s each on 8 vCPUs (AMD EPYC, Intel Xeon)."]}